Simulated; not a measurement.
{"formula": "Sc2TeS", "space_group": "R3m", "property": "orbital make-up of the electronic states", "method": {"name": "r²SCAN, with Löwdin's projections of the states", "program": "our DFT code", "known_error": "In our tests on 61 crystals, our DFT code and VASP agreed within 0.05 eV on a centre and 1 point on a share nine times in ten, but another choice of orbitals often changes a share by 10 to 60% of itself, and typically moves a centre by 0.1 eV, or by 0.3 for an early metal's d and 0.7 for a metal's p."}, "notes": ["Our DFT code projects the states on free atoms' orbitals, made orthogonal by Löwdin's method, and our own script averages over energy, so counts and shares are approximate.", "A shell's centre is the mean energy of the middle 80% of its filled states, over all its element's atoms, and its marks are the means around their 10% and 90% points. Its count includes its share of the bonds, so a formally empty shell has one too.", "Energies are from the Fermi level, and states are counted down to −17 eV. A shell may have gaps between its marks, so its centre is a mean and needn't be a level. Weight in a distant band can pull a mark far out, and the centre too.", "Densities of states are of both spins, and are converged to about 5%, except beside narrow peaks and in dips. Those at the Fermi level are averaged over about 0.1 eV, so beside a steep edge they take in its tail.", "The rest of the states lies in shells that aren't named, such as most elements' outer s, or in no orbital, as between the atoms. Most metals' empty p shells aren't projected on, so their neighbours' counts and shares take in part of that weight.", "The d shell of Sc is wide enough to take in part of the neighbours' states, so its weight in the filled states and at the Fermi level can be too high.", "These states are calculated without spin–orbit coupling, which would split Te 5p."], "caution": "The crystal's structure or ground state is in some doubt; see the notes after the results.", "structure": {"cell": {"a": 3.809, "c": 20.165}, "sites": [["Sc", "3a", 0, 0, 0], ["Sc", "3a", 0, 0, 0.197], ["Te", "3a", 0, 0, 0.4306], ["S", "3a", 0, 0, 0.6013]], "relaxed_in": "r²SCAN", "starting_structure": "a calculated one from the Alexandria database"}, "values": {"filled_shells": {"Sc 3d": {"electrons_per_atom": 2.0, "centre_eV": -3.05, "lower_mark_eV": null, "upper_mark_eV": -0.5}, "Te 5s": {"electrons_per_atom": 1.7, "centre_eV": -12.49, "lower_mark_eV": -13.1, "upper_mark_eV": -11.1}, "Te 5p": {"electrons_per_atom": 4.6, "centre_eV": -4.08, "lower_mark_eV": -6.1, "upper_mark_eV": -2.4}, "S 3p": {"electrons_per_atom": 4.7, "centre_eV": -5.83, "lower_mark_eV": -6.9, "upper_mark_eV": -4.5}}, "states_at_the_fermi_level_per_eV_per_atom": 0.12, "mean_states_per_eV_per_atom_in_ranges_from_the_fermi_level": {"−1.5 to 0 eV": 0.33, "−0.3 to 0 eV": 0.11, "0 to 0.3 eV": 0.44, "0 to 1.5 eV": 0.94}, "shares_at_the_fermi_level_percent": {"Sc 3d": 88, "Te 5p": 3, "S 3p": 2, "the rest": 8}, "states_at_the_fermi_level_per_eV_per_atom_of_its_element": {"Sc 3d": 0.21, "Te 5s": 0.001, "Te 5p": 0.012, "S 3p": 0.009}}, "ground_state": {"method": "r²SCAN", "program": "our DFT code", "energy_above_hull_meV_per_atom": 41, "magnetic_order": "none"}, "notes_on_the_results": {"notes": ["Part of Sc 3d lies far down, among the s bands, which pull its lower mark down to −8.5 eV, so that isn't given as a value.", "Within 1.5 eV of the Fermi level the density of states, per eV and atom and averaged over about 0.1 eV, is highest (1.62) at the upper end of that range. Within 1.5 eV of the Fermi level it is lowest (0.077) at −0.10 eV.", "The remaining notes are on the crystal's structure and ground state.", "The crystal lies 41 meV per atom above another structure of this formula, one built by analogy with a form of Sc₂CTe, in space group P6_3/mmc.", "The ground state's bands, in r²SCAN, touch or overlap only slightly, and that functional can close a real gap."]}, "run_times": {"this_property": ["Our DFT code, r²SCAN single point with density of states (4 atoms, 11×11×11 k-mesh, 20×20×20 k-mesh for the density of states): 16 s on 16 vCPUs (AMD EPYC)."]}}